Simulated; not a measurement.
{"fragment": "N2H4", "formula": "H4N2", "covered_by": "Br*, 7 in the cell, or 6.2 a nm²", "face": "Mo(110)", "about": "Part of a network of reactions for the thermal atomic layer deposition of Mo on itself. The slab was cut from the crystal at rev-vdW-DF2's lattice (a = 3.149 Å), and is 6.7 Å thick, with its lowest 50% of atoms held. In rev-vdW-DF2's tests of this slab with Cl, CO and an adatom, a finer k-mesh than the energies' moved an energy of adsorption by up to 0.03 eV (1.5%), a wider cell (where the site was the same) by 0.02 eV (0.8%), and more held layers by 0.02 eV (0.9%), where the percentages are of those energies' mean size. ", "method": "Plane-wave PAW DFT in our DFT code. rev-vdW-DF2 made the structures and vibrations, from starts that learned potentials proposed, and r²SCAN+rVV10, optB88-vdW and RPBE are single points on those structures. optB88-vdW is close kin to rev-vdW-DF2, so their agreement shows little. RPBE has no dispersion, so it binds large fragments too weakly, to the slab and to each other. A star marks what is adsorbed. Energies are electronic, with no zero-point energy unless they say so. PET-MAD ran with D3 dispersion. The slab is Mo64, with its lowest 32 atoms held, in a cell of 1.12 nm² by 22.5 Å, with a dipole correction. Its k-mesh is 2×2 shifted for structures and 3×3 for energies, which are extrapolated from a Gaussian smearing of 0.2 eV. Each energy had a search for lower electronic states. rev-vdW-DF2's also tested for a magnet, and the other methods have spin only where it found one. In a bond or a structure the slab's atoms are marked (s) and the layer's (l), and z is from the slab's highest atom under the layer alone. Atoms count as bonded within 1.22 times the sum of their covalent radii plus 0.1 Å, and hollows of different stacking aren't told apart. Wavenumbers are with the slab held still, so by the reduced mass the stretch of a bond to one of its atoms is too low, by up to about half where that atom is much the lighter. The layer is held still too, so the stretch of a heavy atom's bond to one of its light atoms can be several times too low. The layer's copies are spectators, and whatever the equation names is added to them. Every structure has that same count, which stay whole on the slab but are arranged anew, and its energy is taken against the layer alone, as its own search arranged it, which needn't be the lowest way. What is added can squeeze the spectators into the rest of a small cell, which can cost more than on a wide face at this coverage. Only a metal atom that is added, bare or in a complex, may bond to spectators, and not if one of its ligands is their like. Any other bond to one counts as another species, and so as another step. Whether such a layer would form, or last at a process's temperature, isn't tested here.", "the_layer_alone_in_rev-vdW-DF2": {"copies_by_their_bonds": {"Br to 3 Mo": 6, "Br to 4 Mo": 1}}, "known_errors": ["Against 9 binding energies of H, O and small molecules on Ru, Rh and Ir, derived from measurements, the mean absolute error was 0.33 eV (29% of the mean size) in rev-vdW-DF2, 0.49 (43%) in r²SCAN+rVV10, 0.33 (29%) in optB88-vdW and 0.29 (25%) in RPBE. In rev-vdW-DF2, all of them were too strong. RPBE's error is mostly that of NH₃ and two alkanes, which it binds too weakly or not at all. In rev-vdW-DF2, 7 differences between them of over 0.2 eV (0.61 on average) were 25% off, and 100% had the right sign. So rev-vdW-DF2 missed our pass mark (0.2 eV and 25%, with differences under 50% off and 85% right in sign). Trends between faces are barely tested. No measured case had a halogen, a precursor or a large ligand, or was on Mo or a compound.", "That check is of clean faces. Among spectators only two values were checked, water's binding among O on Ru and CO's barrier to burning among O on Rh (with 0.44 of a layer, against the measured 0.5), and the mean absolute error was 0.18 eV (20% of the mean size) in rev-vdW-DF2, 0.33 (37%) in r²SCAN+rVV10, 0.18 (21%) in optB88-vdW and 0.27 (30%) in RPBE. These are too few for a pass.", "A lower arrangement may exist. A fragment that is no step's reactant has seldom had such a start.", "Of 161 random states and tops on covered faces, a search twice as long from another seed found one lower by over 0.1 eV for 29 (18%), by 1.12 eV at most, and only a higher one for 25. It found one for 1 of the 2 that had none.", "In 14 random cases with no spin in the narrower cells, VASP's r²SCAN+rVV10 gave the saddles' heights over their two ends within 0.008 eV of this program's on average (1.0% of their mean size), and 0.04 eV at worst."], "search": "The learned potential PET-MAD relaxed 72 starts, and then 32 changes to the lowest. Another learned potential relaxed the lowest again. DFT relaxed 5 of the proposed structures.", "reaction": "N2H4(g) → N2H4*", "its_energy_eV": {"covered": {"rev-vdW-DF2": -1.5, "r²SCAN+rVV10": -1.63, "optB88-vdW": -1.55, "RPBE": -0.5, "range": "1.13 eV, 87% of their mean size (0.13 eV without RPBE)", "signs": "agree"}, "clean": {"rev-vdW-DF2": -1.73, "r²SCAN+rVV10": -1.88, "optB88-vdW": -1.71, "RPBE": -0.91}}, "rise_from_the_clean_face_eV": {"rev-vdW-DF2": 0.23, "r²SCAN+rVV10": 0.25, "optB88-vdW": 0.17, "RPBE": 0.41, "range": "0.24 eV, 91% of their mean size (0.08 eV without RPBE)", "signs": "agree"}, "in_rev-vdW-DF2": {"bonded": "N to 1 Mo (×2)", "bonded_on_the_clean_face": "N to 1 Mo (×2)", "bonds_to_the_slab_Å": {"N1–Mo(s)": [2.27], "N4–Mo(s)": [2.31]}, "own_bonds_Å": {"N1–H2": 1.03, "N1–H3": 1.03, "N1–N4": 1.47, "N4–H5": 1.03, "N4–H6": 1.03}, "bader_charge_e": 0.1, "bader_charges_e": {"N1": -0.73, "H2": 0.39, "H3": 0.39, "N4": -0.73, "H5": 0.4, "H6": 0.39}, "work_function_eV": {"the_layer_alone": 4.38, "with_it": 3.91}, "wavenumbers_cm-1": "102 144 188 313 389 442 507 916 1082 1108 1114 1338 1516 1538 3262 3273 3352 3362", "to_the_nearest_spectators_Å": ["H5–Br(l) 2.76", "H2–Br(l) 2.89", "N4–Br(l) 3.13"], "structure_Å": "N1 0.00 0.00 2.06; H2 -0.86 0.15 2.61; H3 0.76 0.56 2.47; N4 0.36 -1.42 2.11; H5 -0.40 -1.94 2.56; H6 1.21 -1.55 2.67; Mo(s) -0.24 0.39 -0.17; Mo(s) 0.66 -2.15 -0.06; Br(l) -3.09 -1.53 2.09; Br(l) -2.88 2.14 2.03; Br(l) 0.50 -4.55 2.21"}, "run_times": ["a search for a fragment's layers with the learned potential PET-MAD (78 atoms): 1,186 s on 16 vCPUs (AMD EPYC).", "anneals by molecular dynamics, and relaxations with a learned potential, and not DFT (71 atoms): 87 s on one shared H100.", "relaxations with a learned potential, and not DFT, 2 runs (71 to 77 atoms): 1 to 2 s each on one shared H100.", "rev-vdW-DF2 relaxation of a slab in our DFT code, 10 runs (71 to 77 atoms): 37 to 158 s each on 16 vCPUs (AMD EPYC, Intel Xeon).", "rev-vdW-DF2 single point on a slab in our DFT code, with a search for lower electronic states, 3 runs (71 to 77 atoms): 21 to 333 s each on 16 vCPUs (AMD EPYC).", "a search for a fragment's poses with the learned potential PET-MAD (70 atoms): 176 s on 16 vCPUs (AMD EPYC).", "a search for a fragment's poses among spectators with the learned potential PET-MAD (77 atoms): 189 s on 16 vCPUs (Intel Xeon).", "r²SCAN+rVV10 single point on a slab in our DFT code, with a search for lower electronic states, 2 runs (71 to 77 atoms): 138 to 296 s each on 16 vCPUs (AMD EPYC).", "optB88-vdW single point on a slab in our DFT code, with a search for lower electronic states, 2 runs (71 to 77 atoms): 43 to 62 s each on 16 vCPUs (AMD EPYC).", "RPBE single point on a slab in our DFT code, with a search for lower electronic states, 2 runs (71 to 77 atoms): 32 to 37 s each on 16 vCPUs (AMD EPYC).", "rev-vdW-DF2 force constants of an adsorbate by finite differences in our DFT code (77 atoms): 971 s on 16 vCPUs (AMD EPYC)."]}